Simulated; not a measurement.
{"formula": "RhSbSe", "space_group": "P2_13", "property": "point defect", "of": {"defect": "interstitial H"}, "method": {"name": "HSE06 supercell at one k-point, with the atoms held where r²SCAN left them after a search in PBEsol, and corrected for its size", "program": "VASP 6.6.1, with our DFT code for the band gap and the permittivities, our DFT code for the step to the valence-band top, and pydefect 0.10.1 for the correction", "known_error": "Hydrogen's levels were 0.09 eV from measured ones on average in eight semiconductors. Any check of this hybrid's levels against measurement, here or in the notes, used r²SCAN's step from the supercell's highest filled level to the valence-band top. None was repeated with the hybrid's own step, which is used here. That step is calculated in our DFT code, and is taken to be the same in VASP."}, "notes": ["This method can miss carriers that trap themselves on low-spin Co in its oxides, so it may miss one on Rh here, and a shallow level may in truth be deep.", "Only its likeliest places were calculated, so a lower one may have been missed. Only the nearest neighbours are listed, so longer bonds may be left out."], "caution": "Some of these results are doubtful; see the notes after them.", "structure": {"cell": {"a": 6.224}, "sites": [["Rh", "4a", 0.2539, 0.2539, 0.2539], ["Sb", "4a", 0.6271, 0.6271, 0.6271], ["Se", "4a", 0.8713, 0.8713, 0.8713]], "relaxed_in": "r²SCAN", "starting_structure": "a calculated one from the Materials Project"}, "values": {"host_band_gap_eV": 1.19, "stable_charges": [1, 0, -1], "transition_levels": [{"charges": "+1/0", "above_valence_band_eV": 1.14, "below_conduction_band_eV": 0.05, "kind": "shallow donor"}, {"charges": "0/-1", "above_valence_band_eV": 1.16, "below_conduction_band_eV": 0.04}]}, "ground_state": {"method": "r²SCAN", "program": "our DFT code", "energy_above_hull_meV_per_atom": 0, "magnetic_order": "none"}, "notes_on_the_results": {"notes": ["Charges from +1 to −1 were calculated, in a supercell of 48 atoms whose images lie 10.8 Å apart. There, at one mean-value k-point, away from Γ, VASP relaxed 13 defect structures with PBEsol, and then, with r²SCAN, the best at each charge that the defect held. A relaxation stops, often at its first step in the second functional, once it is predicted to gain under 4 meV more in the first or 8 meV in the second, and that gain is counted. One that runs out of steps may have up to 50 meV left. The size correction (after Kumagai and Oba) uses a static permittivity of 25.", "VASP then ran HSE06 on four of the defect's structures and on the perfect cell, with the atoms held. Those are the states that were stable in r²SCAN or might become so, and the hybrid hasn't tested any other charge. The valence-band top is the perfect cell's highest level, moved by HSE06's own step from its k-point to the true top, and the gap of 1.2 eV is HSE06's by our DFT code. These values leave out spin–orbit coupling, which narrows the ground state's gap by 0.05 eV. The step from the perfect cell's highest filled level to the valence-band top is 0.34 eV, by two HSE06 runs in our DFT code on r²SCAN's structures: the perfect supercell at its one k-point, and the crystal's own cell on a k-mesh. Having only one k-point shifts that level, usually downwards through the exact exchange, and counting the step from it cancels that error.", "As the Fermi level rises through the gap, the defect's charge goes from +1 to 0, then −1. (+1/0) is shallow: no deeper state of its electron was found, and a hydrogen-like model with a calculated band mass of 2.3 free-electron masses binds it by roughly 0.051 eV. (0/−1) lies 1.16 eV above the valence-band top and 0.04 eV below the conduction-band bottom.", "Counting from the valence-band top, the study from r²SCAN's energies, in the same gap, has (+1/0) shallow, about 0.051 eV from the conduction-band bottom by a hydrogen-like model.", "At a charge of +1, it has 1 Rh at 1.57 Å. At a charge of −1, it has 1 Sb at 1.83 Å and 1 Rh at 1.99 Å.", "These further numbers aren't settled. Another state at a charge of 0 isn't counted, since some of the charge is in a band. If it is counted, then by HSE06's own states, at +1, 0 and −1, (+1/0) lies 0.18 eV below the conduction-band bottom. The energy of so spread an electron depends on the cell. At its one k-point, the perfect crystal's lowest empty level lies 0.07 eV above the conduction-band bottom, and the electron gains up to 0.14 eV by exchange with itself.", "A shallow level's depth isn't the hybrid's own, since the model takes its mass and permittivity from the study in r²SCAN. The level (0/−1) lies so near the conduction-band bottom that the charge −1 may not be stable.", "The remaining notes are on the crystal's structure and ground state.", "Without spin–orbit coupling, a narrow gap in r²SCAN of a compound of Sb, Te, Hg or Tl can be too wide as well as too narrow."]}, "run_times": {"this_property": ["Our DFT code, HSE06 single point with band energies (12 atoms, 54 k-points, bands at 5 k-points): 1.7 min on 16 vCPUs (AMD EPYC).", "Our DFT code, HSE06 single point (12 atoms, 54 k-points): 33 s on 16 vCPUs (AMD EPYC).", "Our DFT code, r²SCAN single point with band energies (12 atoms, 5×5×5 k-mesh, bands at 4 k-points): 10 s on 4 vCPUs (AMD EPYC).", "Our DFT code, r²SCAN DFPT Γ-point phonons, permittivity and Born charges with their ground state (12 atoms, 5×5×5 k-mesh, further k-points of its own for the field's response): 73 s on 16 vCPUs (AMD EPYC).", "pydefect, finite-size charge corrections, 15 runs: 2 to 3 s each on 4 vCPUs, summing to 32 s.", "Our DFT code, HSE06 single point of the perfect supercell for the step to the valence-band top (48 atoms, 1 k-point): 26 s on 16 vCPUs (Intel Xeon).", "Our DFT code, HSE06 single point with band edges for the step to the valence-band top (12 atoms, 64 k-points): 33 s on 16 vCPUs (Intel Xeon).", "Its runs, timed or not, include those on the perfect crystal, and the semilocal search for the defect's structures."]}}